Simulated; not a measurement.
{"formula": "Ba2NbO(PO4)2F", "space_group": "P2_1", "property": "band gap under pressure", "method": {"name": "r²SCAN, from cells of slightly less and more volume with the shape and atoms relaxed, at 0 K", "program": "dft", "known_error": "In our tests of r²SCAN on nine mostly stiff crystals without moments, the gap's dE/d ln V was on average 1.0 eV from the measured one and its dE/dP 7 meV per GPa, though a soft crystal's error per GPa can be many times that."}, "notes": ["The remaining notes are on the crystal's structure and ground state.", "In a wide-gap oxide of Ti, V, Nb, Ta, Mo or W, the gap in r²SCAN is typically 0 to 15% below the measured edge of absorption, by our tests."], "caution": "Some of these results are doubtful; see the notes after them.", "values": {"gap_slope_with_pressure_meV_per_GPa": 1.8, "gap_slope_with_log_volume_eV": -0.08, "least_direct_gap_slope_with_log_volume_eV": -0.08, "hydrostatic_bulk_modulus_GPa": 46.2}, "structure": {"cell": {"a": 7.099, "b": 7.197, "c": 9.028, "beta": 90.75}, "sites": [["Ba", "2a", 0.1694, 0, 0.0663], ["Ba", "2a", 0.1725, 0.2166, 0.5733], ["Nb", "2a", 0.4757, 0.3561, 0.2517], ["P", "2a", 0.3025, 0.7186, 0.4269], ["P", "2a", 0.3052, 0.5054, 0.9273], ["O", "2a", 0.1778, 0.5785, 0.5026], ["O", "2a", 0.1783, 0.642, 0.0049], ["O", "2a", 0.1885, 0.8758, 0.359], ["O", "2a", 0.1927, 0.3457, 0.8616], ["O", "2a", 0.2401, 0.2838, 0.2681], ["O", "2a", 0.4302, 0.6032, 0.8093], ["O", "2a", 0.4334, 0.6238, 0.3103], ["O", "2a", 0.4526, 0.8018, 0.5382], ["O", "2a", 0.4598, 0.4262, 0.0373], ["F", "2a", 0.2422, 0.9468, 0.7714]], "relaxed_in": "r²SCAN", "starting_structure": "a calculated one from the Materials Project"}, "ground_state": {"method": "r²SCAN", "program": "dft", "energy_above_hull_meV_per_atom": 0, "band_gap_eV": 3.66, "magnetic_order": "none"}, "notes_on_the_results": {"notes": ["With 2% less and more volume (steps of 0.02 in ln V), and the shape and atoms relaxed, the pressure changes by +0.98 and −0.87 GPa, which is a bulk modulus of 46.2 GPa. Each 1% of volume changes a by 0.27%, b by 0.48% and c by 0.25%, and the angles too.", "The r²SCAN gap changes by +1 meV when squeezed and by −2 meV when stretched, so dE/d ln V is −0.08 eV and dE/dP is 1.8 meV per GPa.", "The gap stays direct, so the least direct gap has nearly the same slope.", "A slope of under 1 eV in the volume is within the method's error, so even its sign is unsure."]}, "run_times": {"this_property": ["r²SCAN relaxation in a fixed cell, 7 runs (30 atoms, 96 k-points): from 39 s (4 steps) to 1.8 min (6 steps) on 16 vCPUs, summing to 8.4 min.", "r²SCAN single point with band energies, 3 runs (30 atoms, 24 k-points, bands at 34 k-points): 23 to 38 s each on 16 vCPUs (Intel Xeon), summing to 85 s.", "Together these used 2.6 vCPU-hours."]}}